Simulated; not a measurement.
{"formula": "BaYRh4", "space_group": "F-43m", "property": "relaxed structure and formation energy", "method": {"name": "r²SCAN", "program": "dft", "known_error": "On alloys and other crystals with few anions or none in our tests, it missed measured formation enthalpies by 0.05 eV per atom and volumes by 1.5% on average. Its competing phases and elements may have used any of our builds. Put on one zero, their energies agreed within 0.13 meV per atom in nine of ten, but about one magnetic run in fifty ended in another state."}, "notes": ["A learned potential took the relaxation's first steps, and DFT finished it. No distortion of lower symmetry was looked for, except any that an order of spins or orbitals brings, so the crystal may be unstable against one.", "The hull is built from a list of measured and predicted phases of these elements, in the same method. Most of those were relaxed by a learned potential and then loosely by DFT, which in a few left the potential's cell as it was.", "In our tests the cohesive energies of 22 transition metals missed by 0.4 eV per atom on average, and a compound carries its elements' errors in proportion.", "The states at the Fermi level are averaged over about 0.1 eV.", "The formation energy is relative to bcc Ba, hcp Y (ferromagnetic in r²SCAN, unlike the real metal; the moments lower that metal by about 40 meV per Y atom) and fcc Rh.", "Our list of phases has no other structure of this formula, so none was compared."], "values": {"formation_energy_eV_per_atom": -0.398, "energy_above_hull_meV_per_atom": 79, "cohesive_energy_eV_per_atom": 5.05, "band_gap_eV": 0.0, "states_at_fermi_level_per_eV_per_atom": 0.71, "unenhanced_sommerfeld_coefficient_mJ_per_K2_per_mol_of_atoms": 1.67, "density_g_per_cm3": 9.41, "volume_Å3_per_atom": 18.76, "magnetic_order": "none", "dimensions_of_bonding": 3, "is_polar": false, "nearest_neighbours_Å": {"Rh–Rh": 2.7, "Ba–Rh": 3.18, "Y–Rh": 3.18}, "neighbours": {"Ba": "12 Rh at 3.18 Å and 4 Y at 3.32 Å", "Y": "12 Rh at 3.18 Å and 4 Ba at 3.32 Å", "Rh": "6 Rh (3 at 2.70 and 3 at 2.72 Å), 3 Y at 3.18 Å and 3 Ba at 3.18 Å [icosahedron]"}, "lowest_mixture_of_other_formulas": [{"formula": "Ba2Rh3", "space_group": "Cmce", "share_of_atoms": 0.417, "formation_energy_eV_per_atom": -0.202, "structure_is_from": "OQMD"}, {"formula": "YRh3", "space_group": "P6_3/mmc", "share_of_atoms": 0.333, "formation_energy_eV_per_atom": -0.598, "structure_is_from": "the Materials Project"}, {"formula": "YRh2", "space_group": "Fd-3m", "share_of_atoms": 0.25, "formation_energy_eV_per_atom": -0.774, "structure_is_from": "the Materials Project"}], "energy_above_that_mixture_meV_per_atom": 79}, "structure": {"cell": {"a": 7.664}, "sites": [["Ba", "4a", 0, 0, 0], ["Y", "4c", 0.25, 0.25, 0.25], ["Rh", "16e", 0.6245, 0.6245, 0.6245]], "relaxed_in": "r²SCAN", "before_relaxation": {"source": "a calculated one from the Alexandria database", "space_group": "F-43m", "cell": {"a": 7.745}, "sites": [["Ba", "4a", 0, 0, 0], ["Y", "4c", 0.25, 0.25, 0.25], ["Rh", "16e", 0.6244, 0.6244, 0.6244]]}}, "notes_on_the_results": {"notes": ["No lower state came from starting with parallel or opposed spins."]}, "run_times": {"relaxation_and_ground_state": ["The learned potential PET-MAD, first guess at the structure, which DFT may not use (6 atoms): 16 s on 4 vCPUs (AMD EPYC).", "r²SCAN single point, 14 runs: from 8 s (6 atoms, 7×7×7 k-mesh, light settings) to 62 s (12 atoms, 216 k-points, spin-polarised, light settings) on 4 vCPUs (Intel Xeon), summing to 5.5 min.", "r²SCAN single point, 4 runs (12 atoms, spin-polarised, light settings): from 13 s to 32 s (both of those: 216 k-points) on 16 vCPUs (Intel Xeon), summing to 88 s.", "r²SCAN relaxation (6 atoms, 7×7×7 k-mesh, 4 steps): 14 s on 4 vCPUs (Intel Xeon).", "r²SCAN single point with band energies (6 atoms, 432 k-points, bands at 72 k-points): 15 s on 4 vCPUs (Intel Xeon).", "Together these used 49 vCPU-minutes."]}}